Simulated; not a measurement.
{"formula": "Sr5AgZn2", "space_group": "I4/mcm", "property": "plasma frequency and Fermi velocity", "method": {"name": "r²SCAN", "program": "The DFT code and BoltzTraP2 26.3.1", "known_error": "In our tests on 28 metals, its plasma frequencies missed the measured ones by 13% in the median and were mostly too high, most of all in the magnets Fe and FeSn, at 1.7 and 2.6 times the measured."}, "notes": ["BoltzTraP2 interpolated the bands from 438 irreducible k-points. The sums over the Fermi surface are at 300 K, without spin–orbit coupling, averaged over magnetic domains. The plasma frequency is Drude's, unscreened. All electrons are taken to have one mean free path λ, which isn't calculated. Correlations that make electrons heavier are left out.", "These are the figures of the magnetic order that is given, and can change much with that order."], "structure": {"cell": {"a": 8.225, "c": 16.99}, "sites": [["Sr", "4c", 0, 0, 0], ["Sr", "16l", 0.1739, 0.6739, 0.1463], ["Ag", "4a", 0, 0, 0.25], ["Zn", "8h", 0.3918, 0.8918, 0]], "relaxed_in": "r²SCAN", "starting_structure": "a calculated one from the Alexandria database"}, "values": {"plasma_frequency_eV": 1.93, "rms_fermi_velocity_1e5_m_per_s": 2.54, "resistivity_times_mean_free_path_1e-16_ohm_m2": 36.9, "lowest_plasma_frequency_eV": 1.43, "highest_plasma_frequency_eV": 2.14, "resistivity_times_mean_free_path_along_best_axis_1e-16_ohm_m2": 31.5, "resistivity_times_mean_free_path_along_worst_axis_1e-16_ohm_m2": 56.1}, "ground_state": {"method": "r²SCAN", "program": "dft", "energy_above_hull_meV_per_atom": null, "magnetic_order": "antiferromagnetic"}, "notes_on_the_results": {"notes": ["The plasma frequency is 2.14 eV in the ab plane and 1.43 along c, with a root mean square of 1.93. On their own k-mesh, these sums have 0.79 states per eV and atom at the Fermi level.", "The resistivity times λ is 31.5 × 10⁻¹⁶ Ω m² in the ab plane and 56.1 along c, with a harmonic mean of 36.9.", "The remaining notes are on the crystal's structure and ground state.", "Each spin is spread over several atoms or lies between them. The spin density's absolute value adds up to 1.58 μB per formula unit, and the moments within atomic spheres, without their signs, to 0.12. The state that counts as parallel spins has a net moment of 0.65 μB per formula unit, though part of that state's own spin density is opposed, so that its absolute value adds up to 1.18. DFT often gives a metal weak moments that the real one lacks, so this one's may not be real."]}, "run_times": {"this_property": ["r²SCAN single point with band energies, 2 runs (16 atoms, 147 k-points, spin-polarised): 8.4 min (bands at 30 k-points) and 10 min (bands at 66 k-points) on 4 vCPUs (Intel Xeon).", "r²SCAN single point with band energies, 5 runs (16 atoms, 147 k-points, spin-polarised): from 2.9 min (bands at 171 k-points) to 9.0 min (bands at 320 k-points) on 16 vCPUs (Intel Xeon), summing to 28 min.", "BoltzTraP2, band interpolation and Boltzmann transport, 4 runs (16 atoms, 22 bands): from 5 s (30 irreducible k-points) to 7 s (438 irreducible k-points) on 4 vCPUs (AMD EPYC), summing to 23 s.", "Together these used 8.8 vCPU-hours."]}}